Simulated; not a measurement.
{"formula": "CuNiCr2O8", "space_group": "C2/m", "property": "magnetic ordering temperature, exchange couplings and magnons", "method": {"name": "r²SCAN+U (U = 3 eV on Cu, 2.4 eV on Ni and 1 eV on Cr) fit to collinear orders' energies, with a classical Monte Carlo", "program": "The DFT code and UppASD 6.0.2", "known_error": "On oxides and fluorides with a U it was mostly too low, and came within a quarter of the measured ordering temperature for 7 of 9 in our first test but only 1 of 11 in a second, where it gave 0.1 to 2 times the measured one, and it was far too high for a ferromagnetic iodide."}, "notes": ["The couplings are from the energies of collinear orders, with the relaxed crystal held. 15 runs were made, in cells of up to 24 atoms. The k-meshes have 32 to 60 points.", "The magnons are from linear spin-wave theory without anisotropy.", "Without a U, this fit gave KCuF₃ five times its measured temperature, so with spins on Cu its temperatures may be far too high.", "The Curie–Weiss temperature is much rougher than an ordering temperature, and can have the wrong sign where couplings compete.", "A coupling's neighbours are the number of such pairs that an atom of its first site has, on average.", "With a U the couplings and magnons may still be too strong. Classical spins order too low, which can hide that in the temperature.", "The remaining notes are on the crystal's structure and ground state.", "In our tests on ten oxides and oxychlorides of divalent Cu, the gap in r²SCAN with a U missed measured ones by 0.4 eV on average, and was from 1.0 too narrow to 0.4 too wide.", "r²SCAN+U can choose the wrong magnetic order, or give one to a crystal that really has none.", "Where Cu is beyond divalent, the gap and the moments can be false: r²SCAN with a U gave both to LaCuO₃, whose films are paramagnetic metals (Wang et al., arXiv:2504.07369, 2025)."], "values": {"neel_temperature_K": 23, "mean_field_temperature_K": 72, "curie_weiss_temperature_K": -43, "model_keeps_the_order": true, "magnon_bandwidth_meV": 36, "fastest_magnon_speed_km_per_s": 5.7, "slowest_magnon_speed_km_per_s": 1.2, "mean_spins_with_what_they_induce_μB": {"Cu": 1.0, "Ni": 2.0}, "chief_couplings": [{"pair": "Cu–Ni", "distance_Å": 3.17, "neighbours": 2, "spins": "opposed", "J_meV": -8.9}, {"pair": "Cu–Ni", "distance_Å": 5.76, "neighbours": 4, "spins": "parallel", "J_meV": 0.42}, {"pair": "Cu–Cu", "distance_Å": 4.9, "neighbours": 4, "spins": "opposed", "J_meV": 0.18}, {"pair": "Cu–Cu", "distance_Å": 6.33, "neighbours": 2, "spins": "parallel", "J_meV": -0.17}, {"pair": "Ni–Ni", "distance_Å": 4.9, "neighbours": 4, "spins": "opposed", "J_meV": 0.32}, {"pair": "Ni–Ni", "distance_Å": 5.49, "neighbours": 2, "spins": "parallel", "J_meV": 0.36}]}, "structure": {"cell": {"a": 8.132, "b": 5.486, "c": 6.332, "beta": 92.02}, "sites": [["Cu", "2a", 0, 0, 0], ["Ni", "2c", 0, 0, 0.5], ["Cr", "4i", 0.3538, 0, 0.2572], ["O", "4i", 0.2334, 0, 0.0459], ["O", "4i", 0.2436, 0, 0.4628], ["O", "8j", 0.0286, 0.2491, 0.7404]], "relaxed_in": "r²SCAN+U (U = 3 eV on Cu, 2.4 eV on Ni and 1 eV on Cr)", "starting_structure": "a calculated one, made by putting other elements into a structure from the Materials Project or the Crystallography Open Database and relaxing it with the learned potential PET-OMat"}, "ground_state": {"method": "r²SCAN+U", "program": "dft", "energy_above_hull_meV_per_atom": 6, "magnetic_order": "antiferromagnetic"}, "notes_on_the_results": {"notes": ["They are fitted to E = −Σ J e·e over pairs of unit vectors, so a positive J favours parallel spins. There are 7 couplings, out to 6.3 Å, which take in those of longer bonds. Of the couplings, 1 is too small to tell from none, and taken as none. The fit has no separate term for one bond within that reach. The fit misses the energies by 0.05 meV per spin, where those energies span 19 meV per spin.", "All of one atom's couplings add up to: Cu +18.3, Ni +18.8 meV. In such a sum each counts as positive where it favours this order. In the model, parallel spins lie 17 meV per spin above this order, with the structure held.", "In the model this order is stable against every small turn, so no spiral, canting or other order lies lower.", "With the same couplings, quantum spins that all had one S would have mean-field and Curie–Weiss temperatures (S + 1)/S times as large as these classical ones. But the model's moments differ in size, and if the real spins do too, no such factor holds."]}, "run_times": {"this_property": ["r²SCAN+U single point, 9 runs (spin-polarised): from 20 s (12 atoms, 60 k-points) to 46 s (24 atoms, 36 k-points) on 4 vCPUs (AMD EPYC), summing to 5.0 min.", "r²SCAN+U single point, 6 runs (24 atoms, spin-polarised): from 13 s (32 k-points) to 49 s (45 k-points) on 16 vCPUs (AMD EPYC), summing to 2.2 min.", "UppASD, classical Heisenberg Monte Carlo temperature scan with the model's ground state and spin waves (4 spins and 24 couplings per cell, supercells of some thousands of spins): 20 s on 16 vCPUs (AMD EPYC).", "Together these used 60 vCPU-minutes."]}}